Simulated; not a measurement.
{"material": "A free film of tetragonal (P4₂/nmc) HfO2 with (100) faces, 8 layers of cations thick, at its crystal's own lattice, with 1 × (O replaced by NH) on each face of the cell", "series": ["A free film of tetragonal (P4₂/nmc) HfO2 with (100) faces, 8 layers of cations thick, at its crystal's own lattice, with both faces ended alike. What changes is the ending.", "A free film of HfO2 with faces that come from the fluorite cube's {110}, 8 layers of cations thick, at its crystal's own lattice, with 1 × (O replaced by NH) on each face of the cell. What changes is the phase and its face.", "A free film of a compound in the phase tetragonal (P4₂/nmc) with (100) faces, 8 layers of cations thick, at its crystal's own lattice, with 1 × (O replaced by NH) on each face of the cell. What changes is the compound.", "A free film of tetragonal (P4₂/nmc) HfO2 with (100) faces, 8 layers of cations thick, at its crystal's own lattice, with n × (O replaced by NH) on each face of the cell. What changes is the number n."], "method": "Plane-wave PAW DFT in VASP 6.6.1, with static nuclei and a 600 eV cutoff, on a neutral periodic film of Hf16O30N2H2 with 14 Å of vacuum and a dipole correction. It was cut from the crystal's r²SCAN+rVV10 structure (indexed on a cell of 3.565, 3.565 and 5.157 Å at 90.0°, 90.0° and 90.0°), with a face of 5.157 × 7.131 Å at 90.0°. Energies are on a 2×1 k-mesh that is shifted off Γ. Levels are on a 2×2 one with Γ, which can miss a band's edge, and so are HSE06's energies, as differences from r²SCAN+rVV10's. One-shot HSE06 is HSE06's energy and levels on r²SCAN+rVV10's orbitals, without self-consistency. There is no vibrational energy, substrate or electrode. The learned potential PET-MAD, with an electrostatic term of ours, relaxed 429 arrangements of a face on 1 cut of the crystal, with the inside held, and then 77 whole films. It also relaxed 7 starts made from the forms that like films take at another thickness or strain, in a smaller cell or in a like compound. This film comes from such a start. With steps from PET-MAD, r²SCAN+rVV10 relaxed 8 structures, and this is the lowest that keeps the phase. The others ended -0.21, +0.24, -0.50, -0.59, -0.65, -0.71 and -0.71 eV from it. One that only DFT keeps may have little or no barrier against leaving its phase. No larger cell was searched, and no other phase unless this film or a like one fell into it. Every atom was free, with no symmetry. The other functionals' values are single points on that structure and on its crystal's. By our own marks, a film keeps its phase if at most a twentieth of its middle layers' bonds break, as few are new, and as vectors they lie within 0.3 Å of the crystal's on average, and keep 40% of the differences between their lengths. A bond that moves by over 1.2 Å counts as broken.", "known_errors": ["We have no measured energy for this sort of ending.", "The crystals' ionisation energies in HSE06, one-shot or self-consistent, against 9 from photoemission on oxides and GaN: 7% off on average (our mark is 10%), and 3 are too large in size; the changes between them are 71% off (mark 50%), and 24 of 27 go the right way. This missed our marks.", "A search with twice the effort, from another seed, found a lower form, by over 0.02 J/m², in 3 of 34 films with an ending or moved ions that keep their phase. The largest gain was 0.09 J/m², or 8% of their mean surface energy.", "The records give the forms so found, but a film with no such start may have missed as much.", "With hydrogen on the faces, the levels depend on which of several nearly tied arrangements is lowest. In 33 of our first 94 watered films with several forms, those within 0.1 eV of each other differed by over 0.5 eV in the vacuum's step, and by up to 1.9 eV, or 30% of an ionisation energy.", "In PBEsol, Quantum ESPRESSO's energies for each area differ from VASP's by 1.1% on average, in 82 of our bare films.", "On average over the 348 of our bare HfO2 films that had both, one-shot HSE06 differs from self-consistent HSE06 by 0.3% in the energy for each area, +0.05 eV (+0.6%) in the ionisation energy and +0.13 eV (+2.5%) in the gap.", "Another code, our DFT code, with its own PAW files, puts the polar, antipolar and tetragonal crystals' r²SCAN+rVV10 energies over the monoclinic's within 2.1 meV per cation of VASP's, and within 3.5%."], "doubts": ["Some of these results are doubtful; see the notes after them."], "thickness_at_the_crystal's_density_nm": 1.43, "r²SCAN+rVV10_phase": "Of the 96 bonds that its middle has as cut, it has broken 2, and it has made 0 new. As vectors they lie 0.26 Å from the crystal's, and have 78% of the differences between their lengths. The coordination there is 6.8. So it keeps its phase. It is only metastable, as another film that was found lies 0.71 eV a cell (44 meV per cation) lower in r²SCAN+rVV10, at the same lattice. Of the 96 bonds that that one's middle has as cut, it has broken 12, and it has made 0 new. As vectors they lie 0.39 Å from the crystal's, and have 128% of the differences between their lengths. The coordination there is 6.4. So it has left its phase, as it was cut. Of the compound's crystals that we calculated, each turned and strained to fit, the nearest to its middle is tetragonal (P4₂/nmc), with the atoms a root-mean-square 0.21 Å off, and the next is cubic P-43m (the rhombohedral R3m phase before any strain), at 0.29 Å. That is no close fit.", "energies": {"about": "The film's energy over that of its crystal and the gases, for the area of its two faces, so it's their mean. The cell takes up 2 NH3 and gives off 2 H2O, as free molecules at 0 K.", "surface_energy_J_per_m2": {"r²SCAN+rVV10": 2.312, "r²SCAN": 2.063, "PBEsol": 1.869, "LDA": 2.14, "one-shot HSE06": 1.871, "HSE06": 1.867, "spread_as_percent_of_the_main_value": 19}, "the_compound's_usual_phase": "monoclinic (P2₁/c)", "the_film's_energy_over_that_phase's_crystal_and_the_gases_meV_per_cation": {"r²SCAN+rVV10": 791.2, "r²SCAN": 739.5, "PBEsol": 671.2, "LDA": 728.4, "one-shot HSE06": 692.3, "HSE06": 690.3}, "its_own_crystal's_part_of_that_meV_per_cation": {"r²SCAN+rVV10": 127.8, "r²SCAN": 147.5, "PBEsol": 134.8, "LDA": 114.6, "one-shot HSE06": 155.5, "HSE06": 154.7}, "coverage": "2.72 × (O replaced by NH) per nm²", "energy_of_the_change_from_the_bare_film_eV": {"for": "each (O replaced by NH)", "r²SCAN+rVV10": 1.539, "r²SCAN": 1.648, "PBEsol": 1.468, "LDA": 1.486, "one-shot HSE06": 1.595, "HSE06": 1.602, "methods_agree_on_the_sign": "yes"}}, "r²SCAN+rVV10_stress": {"about": "The film's stress beyond its crystal's, as the mean of its two faces. It's positive where a face would shrink, and x is along the cell's first axis.", "surface_stress_N_per_m": {"xx": 0.33, "yy": 8.61, "xy": -0.13}}, "levels_eV": {"the_top's_vacuum_over_the_bottom's": {"r²SCAN+rVV10": 0.0, "r²SCAN": 0.0, "PBEsol": 0.0, "LDA": 0.0, "HSE06": 0.0}, "about_the_edges": "Against the vacuum beside each face. The film's own edges are its last filled and first empty levels, wherever in the film they lie. The crystal's edges are those of the bulk, placed by the mean potential at the middle layers' cations, so they leave out surface states and confinement.", "the_film's_own_edges": {"r²SCAN+rVV10": {"top": {"ionisation_energy": 5.9, "electron_affinity": 1.56}, "bottom": {"ionisation_energy": 5.9, "electron_affinity": 1.56}, "gap": 4.34}, "one-shot HSE06": {"top": {"ionisation_energy": 6.56, "electron_affinity": 1.16}, "bottom": {"ionisation_energy": 6.56, "electron_affinity": 1.16}, "gap": 5.4}, "HSE06": {"top": {"ionisation_energy": 6.47, "electron_affinity": 1.29}, "bottom": {"ionisation_energy": 6.47, "electron_affinity": 1.29}, "gap": 5.19}}, "the_crystal's_edges": {"r²SCAN+rVV10": {"top": {"ionisation_energy": 6.4, "electron_affinity": 1.23}, "bottom": {"ionisation_energy": 6.4, "electron_affinity": 1.22}, "gap": 5.17}, "one-shot HSE06": {"top": {"ionisation_energy": 7.11, "electron_affinity": 0.76}, "bottom": {"ionisation_energy": 7.1, "electron_affinity": 0.76}, "gap": 6.34}, "HSE06": {"top": {"ionisation_energy": 7.03, "electron_affinity": 0.79}, "bottom": {"ionisation_energy": 7.03, "electron_affinity": 0.79}, "gap": 6.24}}}, "r²SCAN+rVV10_structure": {"about": "Coordinations are Hoppe's effective ones, with their weighted bond lengths. An anion's charge is Bader's, with its hydrogens'. A face's anions are those down to 1.2 Å under its outer layer of cations.", "space_group_within_0.05_A": "P-1", "its_cut_leaves_two_like_faces": true, "the_crystal": {"coordination": 6.8, "bond_A": 2.143, "bader_charge_e": 2.67, "anions": ["8 O on 4 cations at 2.21 Å, -1.34 e"]}, "layers_of_cations_from_the_top": {"coordination": [5.5, 6.6, 6.9, 6.8, 6.8, 6.9, 6.6, 5.5], "bond_A": [2.118, 2.146, 2.164, 2.145, 2.145, 2.164, 2.146, 2.118], "bader_charge_e": [2.57, 2.62, 2.65, 2.67, 2.67, 2.65, 2.62, 2.57]}, "spacings_between_them_A": [1.481, 1.901, 1.78, 1.781, 1.78, 1.901, 1.481], "their_changes_from_the_crystal's_percent": [-16.9, 6.6, -0.1, -0.1, -0.2, 6.6, -16.9], "each_face's_anions_and_any_foreign_ones_inside": {"top": ["3 O on 3 cations at 2.14 Å, -1.33 e", "1 OH on 2 cations at 2.27 Å, -0.73 e"], "bottom": ["3 O on 3 cations at 2.14 Å, -1.33 e", "1 OH on 2 cations at 2.27 Å, -0.73 e"], "inside": ["2 N on 4 cations at 2.15 Å, -1.69 e"]}, "cell_A": [[5.157, 0.0, 0.0], [0.0, 7.131, 0.0], [0.0, 0.0, 28.2]], "fractional_positions": {"H": "0.6996 0.0047 0.7524; 0.7985 0.7452 0.2476", "O": "0.8869 0.0031 0.7491; 0.3109 0.4958 0.7281; 0.8417 0.4944 0.7252; 0.3209 0.0020 0.7178; 0.8060 0.2214 0.6639; 0.2998 0.7249 0.6559; 0.3077 0.2743 0.6553; 0.6935 0.4878 0.6006; 0.2098 0.9993 0.6005; 0.7159 0.0054 0.5903; 0.1761 0.5017 0.5846; 0.7886 0.7388 0.5329; 0.2975 0.7593 0.5324; 0.2921 0.2415 0.5316; 0.7974 0.2595 0.5309; 0.7009 0.4900 0.4692; 0.2062 0.5083 0.4684; 0.2008 0.9906 0.4676; 0.7097 0.0111 0.4671; 0.3219 0.2481 0.4153; 0.7821 0.7442 0.4098; 0.2882 0.7505 0.3995; 0.8045 0.2621 0.3994; 0.1903 0.4755 0.3447; 0.1982 0.0249 0.3441; 0.6921 0.5285 0.3361; 0.1771 0.7478 0.2822; 0.6564 0.2554 0.2749; 0.1873 0.2540 0.2719; 0.6111 0.7468 0.2509", "Hf": "0.0647 0.7473 0.7148; 0.0855 0.2538 0.7144; 0.5744 0.5055 0.6719; 0.5049 0.9938 0.6523; 0.9960 0.7497 0.5967; 0.9980 0.2526 0.5927; 0.4967 0.4980 0.5351; 0.5021 0.0029 0.5280; 0.9963 0.7470 0.4720; 0.0015 0.2519 0.4649; 0.5002 0.4972 0.4073; 0.5020 0.0001 0.4033; 0.9931 0.7559 0.3477; 0.9238 0.2443 0.3281; 0.4125 0.4960 0.2856; 0.4334 0.0025 0.2852", "N": "0.7954 0.7756 0.6641; 0.7026 0.9742 0.3360"}}, "notes_on_the_results": {"doubts": ["Any faces with which it leaves its phase are passed over, so its faces needn't be those that it has at other thicknesses.", "No barrier towards the lower film was calculated, so this one may only rest on a shoulder on the way there.", "The bare film leaves this phase, so the energy of the change from it includes that, and is only rough. "]}, "run_times": ["a crystal's r²SCAN+rVV10 relaxation in VASP, with steps from PET-MAD, 6 runs (12 atoms): 264 to 519 s each on 8 vCPUs (AMD EPYC).", "a search of the faces with the learned potential PET-MAD, 5 runs (48 to 50 atoms): 210 to 568 s each on 16 vCPUs (AMD EPYC, Intel Xeon).", "a film's r²SCAN+rVV10 relaxation in VASP, with steps from PET-MAD, 16 runs (48 to 50 atoms): 254 to 2,227 s each on 16 vCPUs (AMD EPYC, Intel Xeon).", "relaxations with the learned potential PET-MAD, 6 runs (48 to 50 atoms): 61 to 108 s each on 8 vCPUs (AMD EPYC, Intel Xeon).", "a film's single points in VASP, in r²SCAN+rVV10, r²SCAN, PBEsol and the LDA, with Bader's charges by critic2, 2 runs (48 to 50 atoms): 494 to 603 s each on 16 vCPUs (AMD EPYC, Intel Xeon).", "a film's one-shot HSE06 single point in VASP, after one in r²SCAN+rVV10, 2 runs (48 to 50 atoms): 577 to 631 s each on 16 vCPUs (AMD EPYC, Intel Xeon).", "a film's HSE06 single point in VASP, after one in r²SCAN+rVV10, 2 runs (48 to 50 atoms): 2,950 to 3,196 s each on 32 vCPUs (AMD EPYC, Intel Xeon).", "a crystal's single points in VASP, in r²SCAN+rVV10, r²SCAN, PBEsol and the LDA, with Bader's charges by critic2, 2 runs (12 atoms): 150 to 288 s each on 8 vCPUs (AMD EPYC).", "a crystal's one-shot HSE06 single point in VASP, after one in r²SCAN+rVV10, 3 runs (12 atoms): 135 to 212 s each on 8 vCPUs (AMD EPYC).", "a crystal's HSE06 single point in VASP, after one in r²SCAN+rVV10, 3 runs (12 atoms): 583 to 969 s each on 32 vCPUs (AMD EPYC).", "a crystal's r²SCAN+rVV10 relaxation in VASP, with steps from PET-MAD, 3 runs (12 to 24 atoms): 415 to 482 s each on 16 vCPUs (AMD EPYC).", "a crystal's single points in VASP, in r²SCAN+rVV10, r²SCAN, PBEsol and the LDA, with Bader's charges by critic2 (12 atoms): 176 s on 16 vCPUs (AMD EPYC).", "a molecule's r²SCAN+rVV10 relaxation in VASP, and its single points in the other functionals, 2 runs (3 to 4 atoms): 344 to 457 s each on 16 vCPUs (AMD EPYC, Intel Xeon)."]}